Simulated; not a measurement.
{"formula": "Ta9VO25", "space_group": "I-4", "property": "pair of antisites", "of": {"defect": "Ta and V on each other's sites", "charge": 0}, "method": {"name": "r²SCAN supercell, relaxed in a fixed cell", "program": "dft", "known_error": "It wasn't checked against measurement; in seven tests a larger cell changed it by up to 0.34 eV, and may change it by more where the two atoms aren't neighbours or leave their sites."}, "notes": ["Two nearby atoms of unlike elements, from among Ta and V, were exchanged in a supercell of 105 atoms that repeats every 11.5 Å, and all atoms were relaxed in the fixed cell.", "Only the neutral defect was calculated, though in a crystal with a gap a charged one may cost less.", "An element's sites are numbered in the order in which the structure lists them.", "The values leave out spin–orbit coupling.", "The remaining notes are on the crystal's structure and ground state.", "In our tests on thirteen oxides of pentavalent V, the gap in r²SCAN was from 13% narrower than the measured one to 30% wider, and more often wider."], "structure": {"cell": {"a": 15.734, "c": 3.828}, "sites": [["Ta", "2a", 0, 0, 0], ["Ta", "8g", 0.1033, 0.2201, 0.9984], ["Ta", "8g", 0.1184, 0.6764, 0.997], ["V", "2c", 0, 0.5, 0.25], ["O", "2b", 0, 0, 0.5], ["O", "8g", 0.0114, 0.7211, 0.9954], ["O", "8g", 0.052, 0.1157, 0], ["O", "8g", 0.0563, 0.4275, 0.4885], ["O", "8g", 0.1128, 0.2524, 0.4975], ["O", "8g", 0.1475, 0.6585, 0.5024], ["O", "8g", 0.1767, 0.7833, 0.0066]], "relaxed_in": "r²SCAN", "starting_structure": "a calculated one from the Materials Project"}, "values": {"energy_to_exchange_two_nearby_atoms_eV": 1.4}, "ground_state": {"method": "r²SCAN", "program": "dft", "energy_above_hull_meV_per_atom": 0, "magnetic_order": "none"}, "notes_on_the_results": {"notes": ["The cheapest pair is Ta3–V (3.48 Å), whose exchange takes 1.40 eV.", "The mean distance to the atoms that were nearest to each site goes from 1.95 to 1.84 Å with V on Ta3's site (5 O, which end at 1.64 to 2.07 Å) and from 1.71 to 1.85 Å with Ta on V's site (4 O).", "The crystal's gap in r²SCAN is 3.03 eV, and the swap leaves 2.0 empty states in it, about 2.5 eV above the valence band.", "A learned potential (PET-OMat) gave DFT its first guesses, and found no other low minimum by pushing the atoms around this pair, leaving aside any in which it goes back. Also relaxed: Ta2–V (4.79 Å), 0.16 eV higher; Ta2–V (5.50 Å), 0.17 eV higher; Ta1–V (7.93 Å), 0.36 eV higher."]}, "run_times": {"this_property": ["The learned potential PET-OMat, relaxations of a supercell with an antisite pair (105 atoms, 4 defect positions): 3.0 min on 16 vCPUs (AMD EPYC).", "r²SCAN relaxation in a fixed cell, 6 runs (105 atoms, 4 k-points): from 35 s to 58 s (both of those: 8 steps) on 16 vCPUs (AMD EPYC), summing to 4.5 min.", "r²SCAN single point, 12 runs: from 15 s (35 atoms, 81 k-points) to 1.9 min (105 atoms, 3×3×3 k-mesh) on 16 vCPUs (AMD EPYC), summing to 9.8 min.", "Together these used 4.6 vCPU-hours.", "Its runs, timed or not, include those on the perfect crystal."]}}